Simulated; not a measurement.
{"formula": "Mn3Ni20P6", "space_group": "Fm-3m", "property": "magnetic ground state among collinear orders", "method": {"name": "r²SCAN", "program": "dft", "known_error": "On metals of V to Ni other than oxides and halides in our tests, it told rightly whether a magnet has a net moment or is an antiferromagnet in 82 of 96, made strong magnets' net moments 14% too large on average, and gave moments to 13 of 22 that have no magnetic order. Its competing phases and elements may have used any of our builds. Put on one zero, their energies agreed within 0.13 meV per atom in nine of ten, but about one magnetic run in fifty ended in another state."}, "notes": ["The moments are spins alone, and a site's is that within a sphere whose radius is about 0.4 of its atom's shortest bond.", "A label such as Mn1 counts that element's sites, in the structure's order.", "The polarisation is averaged over about 0.1 eV.", "Moments that are too large can reverse the polarisation's sign, as they do in iron.", "In our tests r²SCAN made most magnetic metals' net moments too large, a few by over half. A weak moment can be several times too large, and even a large one may not be real."], "caution": "Some of these results are doubtful; see the notes after them.", "structure": {"cell": {"a": 10.956}, "sites": [["Mn", "4a", 0, 0, 0], ["Mn", "8c", 0.25, 0.25, 0.25], ["Ni", "32f", 0.3828, 0.3828, 0.3828], ["Ni", "48h", 0, 0.1745, 0.1745], ["P", "24e", 0.2644, 0, 0]], "relaxed_in": "r²SCAN", "starting_structure": "a calculated one from the Materials Project"}, "values": {"magnetic_order": "ferromagnetic", "kind_of_order_is_decided_in_this_method": true, "net_moment_μB_per_formula_unit": 14.67, "magnetisation_T": 0.52, "site_moments_μB": {"Mn1": 4.0, "Mn2": 4.12, "Ni1": 0.1, "Ni2": 0.13}, "spin_polarisation_at_fermi_level_percent": 1, "list_of_orders": [{"order": "parallel spins", "energy_meV_per_magnetic_atom": 0}, {"order": "spins opposed in half of the Mn1–Mn2 pairs at 4.74 Å and all of the Mn2–Mn2 pairs at 5.48 Å", "energy_meV_per_magnetic_atom": 8.1}, {"order": "spins opposed in half of the Mn1–Mn2 pairs at 4.74 Å and 1/3 of the Mn2–Mn2 pairs at 5.48 Å", "energy_meV_per_magnetic_atom": 9.9}, {"order": "spins opposed in all of the Mn1–Mn2 pairs at 4.74 Å and none of the Mn2–Mn2 pairs at 5.48 Å", "energy_meV_per_magnetic_atom": 23}]}, "ground_state": {"method": "r²SCAN", "program": "dft", "energy_above_hull_meV_per_atom": 0}, "notes_on_the_results": {"notes": ["By their coarse meshes of k-points, the list's energies can be several meV off.", "This is the lowest state found from seven collinear starts. The list's distances and energies, per Mn, are from rougher runs with fewer k-points, on the structure relaxed from parallel spins. With the full k-points, and relaxed only where that promised a gain, the best other state lies 9.6 meV per Mn higher. The list leaves out further states, from +10.4 up."]}}